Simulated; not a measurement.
{"formula": "Mn2Al3", "space_group": "P4_132", "property": "surface energy and work function", "of": {"face": "(1 1 0)", "terminations": ["2 Al, with Al at 0.43 Å beneath it as cut", "Al, with 2 Al at 0.35 Å beneath it as cut"]}, "method": {"name": "r²SCAN on a slab", "program": "dft", "known_error": "In our r²SCAN tests on four faces of Fe and Ni, work functions were 0.25 to 1.0 eV too low, and Fe's mean surface energy matched measurement; other magnets' are untested."}, "notes": ["The slab was started in the crystal's magnetic order, and no other was tried at the face.", "The surface stress is rough: in our test on one face of a metal, it went from 0.8 to 1.9 N/m with the mesh and the thickness.", "The moments are sizes, for each element's outermost atoms, however deep those lie. Each is within a sphere whose radius is about 0.4 of its atom's shortest bond, so a change in that bond at the face changes the value by that alone.", "The cut breaks 29.5 Mn–Al (2.65 to 2.79 Å), 19.7 Al–Al (2.71 to 2.80 Å) and 3.3 Mn–Mn (2.45 Å) bonds per nm², for the two new faces together.", "The slab's two sides differ, so its energy and stress are their means, and any pair of numbers is in the order of the terminations.", "The slab is bare and stoichiometric. A learned potential (PET-OMat) chose its cut and starting positions, from which r²SCAN relaxed it, with its middle held. A reconstruction may have been missed, and no other thickness was tried.", "The remaining notes are on the crystal's structure and ground state.", "r²SCAN can give a metal moments that are too large, or that the real one lacks, and can choose the wrong order."], "caution": "The crystal's structure or ground state is in some doubt; see the notes after the results.", "structure": {"cell": {"a": 6.538}, "sites": [["Mn", "8c", 0.0638, 0.0638, 0.0638], ["Al", "12d", 0.125, 0.2011, 0.4511]], "relaxed_in": "r²SCAN", "starting_structure": "a calculated one from the Materials Project", "slab": {"atoms": 80, "thickness_A": 18.3, "surface_cell": {"a": 6.55, "b": 9.31, "gamma": 90.0}}}, "values": {"mean_surface_energy_J_per_m2": 1.51, "work_function_eV": [4.14, 4.24], "mean_tensile_surface_stress_averaged_over_directions_N_per_m": 0.9, "outer_atoms_move_out_from_slab_middle_A": [{"Al": -0.07}, {"Al": 0.0}], "moment_within_spheres_of_topmost_atoms_μB": [{"Mn": 3.38}, {"Mn": 3.45}], "their_moment_within_spheres_in_the_crystal_μB": [{"Mn": 2.67}, {"Mn": 2.67}]}, "ground_state": {"method": "r²SCAN", "program": "dft", "energy_above_hull_meV_per_atom": 92, "magnetic_order": "antiferromagnetic"}, "notes_on_the_results": {"notes": ["Another cut of this face gives 1.49 J/m².", "The remaining notes are on the crystal's structure and ground state.", "In its magnetic order, a distortion strains the crystal by up to 0.9% and shifts atoms by up to 0.04 Å, which is averaged out in the structure that is given."]}, "run_times": {"this_property": ["The learned potential PET-OMat, first guess at the structure, which DFT may not use (40 atoms): 10 s on 4 vCPUs (AMD EPYC).", "The learned potential PET-OMat, screening and relaxations of candidate slabs, 5 runs: from 8 s (at most 96 atoms) to 2.2 min (at most 179 atoms, 4 faces) on 16 vCPUs (Intel Xeon), summing to 5.6 min.", "r²SCAN relaxation in a fixed cell, 5 runs (spin-polarised, cell with vacuum): from 39 min (80 atoms, 16 k-points, 6 steps) to 4.3 h (120 atoms, 12 k-points, 7 steps) on 16 vCPUs, summing to 10 h.", "r²SCAN relaxation in a fixed cell (120 atoms, 12 k-points, spin-polarised, cell with vacuum, 6 steps): 64 min on 32 vCPUs (AMD EPYC).", "r²SCAN single point, 5 runs (spin-polarised, cell with vacuum): from 16 min (80 atoms, 36 k-points) to 84 min (120 atoms, 24 k-points) on 32 vCPUs (AMD EPYC), summing to 3.0 h.", "r²SCAN single point, 4 runs (spin-polarised): from 3.1 min (40 atoms, 360 k-points) to 60 min (80 atoms, 54 k-points, cell with vacuum) on 16 vCPUs (AMD EPYC), summing to 76 min.", "Together these used 317 vCPU-hours.", "These runs were for 6 cuts of its faces together."]}}